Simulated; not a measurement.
{"formula": "C12H18O5", "space_group": "P-1", "property": "Bader charges", "method": {"name": "r²SCAN+rVV10, with Bader's analysis of the density", "program": "our DFT code", "known_error": "In our tests on over 100 crystals, our DFT code's and VASP's mean charges of an element differed by 0.01 e in the median, and by about 0.3 e at most, in perchlorates, where our DFT code's match a calculation with all the electrons."}, "notes": ["Sites are numbered by element in the order of the structure's list, and are given only where an element's atoms differ by 0.05 e or more.", "A Bader charge is not an oxidation state: in a salt it's usually smaller, and in an alloy it also counts how the atoms share the space.", "Our own script averages the atoms' charges, and gives any maximum of the density on a bond between two like atoms of a non-metal or metalloid to those atoms.", "The remaining notes are on the crystal's structure and ground state.", "In a crystal of molecules, the gap in r²SCAN+rVV10 was typically 35 to 45% narrower than by G₀W₀ in our tests."], "values": {"mean_charges_e": {"C": 0.3, "H": 0.06, "O": -0.95}, "charges_of_unlike_sites_e": {"C1": 1.65, "C2": -0.02, "C3": -0.06, "C4": 0.03, "C5": 0.01, "C6": 0.03, "C7": 0.48, "C8": 0.02, "C9": 0.51, "C10": 0.93, "C11": 0.02, "C12": 0.01, "H1": 0.0, "H2": 0.03, "H3": 0.0, "H4": 0.03, "H5": 0.12, "H6": 0.66, "H7": 0.01, "H8": -0.02, "H9": 0.1, "H10": 0.02, "H11": 0.07, "H12": 0.02, "H13": -0.01, "H14": 0.0, "H15": 0.04, "H16": 0.01, "H17": 0.02, "H18": 0.05, "O1": -0.58, "O2": -1.25, "O3": -1.23, "O4": -1.12, "O5": -0.58}, "mean_basin_volumes_Å3": {"C": 7.8, "H": 6.1, "O": 14.6}}, "structure": {"cell": {"a": 5.937, "b": 6.173, "c": 16.608, "alpha": 91.59, "beta": 89.55, "gamma": 114.73}, "sites": [["C", "2i", 0.0057, 0.2487, 0.0711], ["C", "2i", 0.0121, 0.4427, 0.1264], ["C", "2i", 0.172, 0.4866, 0.8726], ["C", "2i", 0.1739, 0.7591, 0.5519], ["C", "2i", 0.1975, 0.0172, 0.6776], ["C", "2i", 0.2237, 0.0066, 0.5861], ["C", "2i", 0.2399, 0.5583, 0.1775], ["C", "2i", 0.3142, 0.6327, 0.5937], ["C", "2i", 0.4249, 0.7877, 0.1411], ["C", "2i", 0.4326, 0.0695, 0.7256], ["C", "2i", 0.4386, 0.2052, 0.3663], ["C", "2i", 0.4649, 0.119, 0.281], ["H", "2i", -0.0253, 0.6463, 0.5553], ["H", "2i", 0.0576, 0.848, 0.6992], ["H", "2i", 0.0936, 0.0666, 0.5588], ["H", "2i", 0.1372, 0.1564, 0.6954], ["H", "2i", 0.1665, 0.3406, 0.8336], ["H", "2i", 0.1835, 0.9831, 0.0087], ["H", "2i", 0.1953, 0.5162, 0.6398], ["H", "2i", 0.2181, 0.7733, 0.4876], ["H", "2i", 0.3345, 0.577, 0.9104], ["H", "2i", 0.2852, 0.049, 0.2505], ["H", "2i", 0.326, 0.4349, 0.1864], ["H", "2i", 0.3281, 0.3081, 0.3614], ["H", "2i", 0.3465, 0.5143, 0.5495], ["H", "2i", 0.332, 0.0532, 0.4038], ["H", "2i", 0.3325, 0.9051, 0.1301], ["H", "2i", 0.408, 0.136, 0.5687], ["H", "2i", 0.4092, 0.7283, 0.7529], ["H", "2i", 0.495, 0.7504, 0.0839], ["O", "2i", 0.1688, 0.6187, 0.2548], ["O", "2i", 0.183, 0.193, 0.066], ["O", "2i", 0.1959, 0.8538, 0.9727], ["O", "2i", 0.3679, 0.0999, 0.8069], ["O", "2i", 0.3953, 0.705, 0.3032]], "relaxed_in": "r²SCAN+rVV10", "starting_structure": "a measured one from the Crystallography Open Database"}, "ground_state": {"method": "r²SCAN+rVV10", "program": "our DFT code", "energy_above_hull_meV_per_atom": 247, "magnetic_order": "none"}, "notes_on_the_results": {"notes": ["The remaining notes are on the crystal's structure and ground state.", "Its volume ends 6% smaller than in the measured structure from which it began. The calculation leaves out thermal and zero-point expansion."]}, "run_times": {"this_property": ["Our DFT code, r²SCAN+rVV10 single point with Bader charges (70 atoms, 84 k-points): 45 s on 16 vCPUs (AMD EPYC)."]}}